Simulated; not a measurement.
{"formula": "Ba4PtTi2O10", "space_group": "Cmce", "property": "band gap", "method": {"name": "HSE06, without phonons or spin–orbit coupling, but for the values that name the coupling", "program": "dft", "known_error": "We have no test on such crystals, and in our tests on nine compounds of Pd, Pt or Ir without moments, none an oxide, fluoride or chloride, HSE06 missed the measured gap by 0.3 eV on average, either way."}, "notes": ["If this gap lies between the filled and the empty d levels of Pt, excitations within that shell can absorb light far below it.", "The change that spin–orbit coupling makes to the gap is from HSE06 made self-consistent with it.", "Coordinates of k are in the reciprocal axes of the conventional cell."], "caution": "The crystal's structure or ground state is in some doubt; see the notes after the results.", "structure": {"cell": {"a": 5.786, "b": 13.403, "c": 13.134}, "sites": [["Ba", "8f", 0, 0.0306, 0.3593], ["Ba", "8f", 0, 0.2346, 0.1049], ["Pt", "4a", 0, 0, 0], ["Ti", "8f", 0, 0.1368, 0.8444], ["O", "8e", 0.25, 0.3767, 0.25], ["O", "8f", 0, 0.0352, 0.151], ["O", "8f", 0, 0.2302, 0.351], ["O", "16g", 0.2251, 0.1095, 0.9615]], "relaxed_in": "r²SCAN", "starting_structure": "a calculated one from the Materials Project"}, "values": {"band_gap_eV": 3.7, "gap_type": "indirect, but nearly direct", "valence_top_at": "zone-boundary point k = (0, 1, 0)", "conduction_bottom_at": "Γ", "least_direct_gap_eV": 3.72, "least_direct_gap_at": "zone-boundary point k = (0, 1, 0)", "band_gap_with_spin_orbit_eV": 3.6, "least_direct_gap_with_spin_orbit_eV": 3.61}, "ground_state": {"method": "r²SCAN", "program": "dft", "energy_above_hull_meV_per_atom": 0, "band_gap_eV": 2.43, "band_gap_with_spin_orbit_eV": 2.32, "magnetic_order": "none"}, "notes_on_the_results": {"notes": ["The remaining notes are on the crystal's structure and ground state.", "The ground state's band edges weren't searched for again with spin–orbit coupling, so its gap with that may be too wide."]}, "run_times": {"this_property": ["HSE06 single point with band energies (34 atoms, 24 k-points, bands at 1 k-point): 38 s on 32 vCPUs (AMD EPYC).", "HSE06 single point with band energies (34 atoms, 12 k-points, bands at 1 k-point): 34 s on 16 vCPUs (AMD EPYC).", "HSE06+SOC single point with band energies (34 atoms, 12 k-points, bands at 1 k-point): 6.0 min on 8 vCPUs (AMD EPYC).", "Together these used 77 vCPU-minutes."]}}